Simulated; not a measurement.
{"formula": "Ta8W2Mo", "space_group": "C2/m", "property": "electric field gradients and quadrupole couplings", "method": {"name": "r²SCAN", "program": "dft", "known_error": "In our tests on 74 crystals, 83 quadrupole couplings of various elements lay typically 10% from the measured ones, and within 25% four times in five, though small ones can be far off."}, "notes": ["The gradients are for atoms at rest. Vzz is the tensor's principal value of largest size. A coupling is the size of eQVzz/h, for the isotope's tabulated quadrupole moment Q (Stone, IAEA, INDC(NDS)-0833, 2021). A site's number counts its element's sites in the structure's order.", "Spin–orbit coupling is left out, which can move the gradients at and beside Ta and W. In our tests it moved some heavy elements' by next to nothing, and Bi's in Bi₂Se₃ by over half.", "We haven't compared a gradient at W with measurement, so the known error doesn't cover it."], "caution": "Some of these results are doubtful; see the notes after them.", "values": {"sites": {"Ta1": {"Vzz_1e21_V_per_m2": 3.59, "asymmetry": 0.67, "isotope": "181Ta", "quadrupole_coupling_size_MHz": 275, "highest_NQR_line_MHz": 56.2}, "Ta2": {"Vzz_1e21_V_per_m2": 2.93, "asymmetry": 0.87, "isotope": "181Ta", "quadrupole_coupling_size_MHz": 225, "highest_NQR_line_MHz": 44.2}, "Ta3": {"Vzz_1e21_V_per_m2": 5.82, "asymmetry": 0.63, "isotope": "181Ta", "quadrupole_coupling_size_MHz": 446, "highest_NQR_line_MHz": 91.6}, "Ta4": {"Vzz_1e21_V_per_m2": -4.77, "asymmetry": 0.51, "isotope": "181Ta", "quadrupole_coupling_size_MHz": 366, "highest_NQR_line_MHz": 76.3}, "W": {"Vzz_1e21_V_per_m2": -1.91, "asymmetry": 0.67}, "Mo": {"Vzz_1e21_V_per_m2": 0.61, "asymmetry": 0.29, "Vzz_axis": "at 78° to its shortest bond (to Ta)", "isotope": "95Mo", "quadrupole_coupling_size_MHz": 0.323, "highest_NQR_line_MHz": 0.095}}}, "structure": {"cell": {"a": 13.386, "b": 4.634, "c": 7.085, "beta": 119.74}, "sites": [["Ta", "4i", 0.0941, 0, 0.452], ["Ta", "4i", 0.18, 0, 0.9192], ["Ta", "4i", 0.3636, 0, 0.8137], ["Ta", "4i", 0.4494, 0, 0.275], ["W", "4i", 0.2749, 0, 0.3651], ["Mo", "2a", 0, 0, 0]], "relaxed_in": "r²SCAN", "starting_structure": "a calculated one from the Alexandria database"}, "ground_state": {"method": "r²SCAN", "program": "dft", "energy_above_hull_meV_per_atom": 8, "magnetic_order": "none"}, "notes_on_the_results": {"notes": ["At Mo, a coarser mesh of k-points changes the gradient by 22%.", "By Löwdin's projections, Mo's d orbitals hold 5.43 electrons, and dxy + dx²−y² − (dxz + dyz)/2 − dz² is +0.02, with z along the axis of Vzz. These counts move charge from anions to cations, so they compare only between sites with like neighbours, and to about 0.03 electron. A positive imbalance makes Vzz more positive, but uneven p orbitals, which aren't counted, often outweigh it.", "At Ta1, Ta2, Ta3, Ta4 and W, a coarser mesh of k-points may change the gradient by up to a quarter, or by 0.04 × 10²¹ V/m² where it is small.", "Where the asymmetry is near 1, Vzz's sign and axis say little."]}, "run_times": {"this_property": ["r²SCAN single point with electric field gradients, 2 runs (11 atoms): 13 s (525 k-points) and 21 s (1,080 k-points) on 16 vCPUs (AMD EPYC).", "r²SCAN single point (11 atoms, 525 k-points): 19 s on 16 vCPUs (AMD EPYC).", "Together these used 14 vCPU-minutes."]}}